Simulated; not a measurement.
{"pair": "B–C", "atomic_numbers": [5, 6], "series": ["Short-range repulsion between B and another atom", "Short-range repulsion between C and another atom"], "about": "The energy of two neutral atoms as they're pushed together, over that of the separate atoms in the same method. It sets how an ion scatters and slows in plasma etching, sputtering and implantation. Each value is that of the lowest electronic state found with the nuclei at rest. A real collision can be too fast to stay in that state, and can eject electrons, and in a solid the neighbours change the last few eV.", "method": "All-electron calculations in PySCF, spin-unrestricted, with scalar relativity (spin-free X2C), Gaussian nuclei, density fitting and no spin–orbit coupling. The basis is Dyall's uncontracted all-electron triple-zeta one, to which we added even-tempered diffuse functions, and d and f functions in its gaps. It has no counterpoise correction. Of the functionals, r²SCAN is the main one, and only ωB97M-V has a term for dispersion.", "search": "At each distance r²SCAN searched the spins and the numbers of filled σ, π, δ and φ orbitals, in the like double-zeta basis, with real orbitals and the symmetry C2v. It moved one electron at a time, tried the neighbouring distances' configurations and orbitals, and tried opposite spins on the two atoms. The other methods ranked up to twelve of its configurations within 2 eV of its lowest, in that basis. Its own lowest few and each of theirs were then run in the triple-zeta basis, where each method gives its lowest. They all start from r²SCAN's orbitals, so they can miss a state that it puts higher or lacks, as where Hartree–Fock would part the two spins further, or slide into another of the same symmetry. No solution's stability was tested, so one may be a saddle point, and too high. For each free atom, up to eight within 2 eV were run in every method. A d-block atom was also run from every high-spin filling of its s and d orbitals, and of their hybrids. Under about 100 eV, Hartree–Fock then made a like search of its own for the pair, and gives the lower of its two results. MP2 and CCSD(T) weren't run on that search's states.", "correlated_methods": "CCSD(T) is unrestricted MP2 in the triple-zeta basis, plus the difference between CCSD(T) and MP2 in the double-zeta one, without its highest empty orbitals. For the pair it's the lowest over the configurations that are lowest in r²SCAN, ωB97M-V or MP2. A run with an amplitude over 0.6 has broken down, and isn't counted, for the pair or for an atom. CCSD(T) also needs the same Hartree–Fock determinant in both bases. So under 100 eV it isn't given where a jump in the difference between their MP2 correlation energies suggests otherwise, as at about 0.2% of points. MP2 and CCSD(T) correlate all 11 electrons.", "formulas": "ZBL, Kr–C and Molière aren't calculations of this pair. They're the general screened Coulomb formulas that simulators of sputtering and implantation use, with the last two on Firsov's screening length, as in SDTrimSP's manual (Mutzke et al., report IPP 2019-02).", "numerical_checks": "A sample of 89 pairs was searched again, about twice as widely. Atoms with open d shells are the hardest to search, and there is one such atom in 39 of those pairs, and two in 14. Of the sample's 1845 distances, the second search was over 0.05 eV lower at 5 (at worst by 0.08 eV, for Mg–La at 2.2 Å, or 4% of its energy of 2.11 eV), and the first at 4 (at worst by 0.12 eV, for Br–Zr at 2 Å, or 7.1% of its energy of -1.67 eV). At 24 test geometries of 12 pairs, a much finer grid, exact integrals on the same density, and dropping fewer nearly dependent functions each moved r²SCAN's repulsion by at most 0.004 eV, and at most 0.7%.", "lab_check": "This sort of pair hasn't been checked against measurements, which we have only for pairs of noble gases. Pairs of noble gases missed our check against 26 curves of 14 pairs, which were fitted to the scattering of fast beams between 1954 and 1974, and mostly come from one review (Leonas, Sov. Phys. Usp. 15, 266 (1973)). At the middles of those curves, from 0.4 to 78 eV, r²SCAN's closest approach is off by a mean 5.4% (the mark was 5%, the signed mean is +3.7% and the worst 13%), CCSD(T)'s by 5.4% and the ZBL formula's by 9.7%. In its changes between pairs, of a mean 0.61 Å, r²SCAN is off by 21% (the mark was a third), with the right sign in 219 of the 222 over 0.1 Å.", "doubts": ["Some of these results are doubtful; see the notes after them."], "free_atoms_in_r²SCAN": {"B": {"spin": 1, "highest_filled_level_eV": -4.58}, "C": {"spin": 2, "highest_filled_level_eV": -6.57}}, "energies_eV": [{"distance_Å": 0.05, "r²SCAN": 6367.2, "LDA": 6367.7, "PBE0": 6368.0, "ωB97M-V": 6367.8, "Hartree–Fock": 6371.5, "MP2": 6367.7, "CCSD(T)": 6368.9, "ZBL": 6203.8, "Kr–C": 6535.2, "Molière": 6228.4}, {"distance_Å": 0.07, "r²SCAN": 4097.9, "LDA": 4096.8, "PBE0": 4098.8, "ωB97M-V": 4098.9, "Hartree–Fock": 4102.8, "MP2": 4098.9, "CCSD(T)": 4100.1, "ZBL": 3953.7, "Kr–C": 4216.4, "Molière": 4009.8}, {"distance_Å": 0.1, "r²SCAN": 2489.9, "LDA": 2487.4, "PBE0": 2491.0, "ωB97M-V": 2491.6, "Hartree–Fock": 2495.8, "MP2": 2491.7, "CCSD(T)": 2493.0, "ZBL": 2364.8, "Kr–C": 2557.7, "Molière": 2435.5}, {"distance_Å": 0.125, "r²SCAN": 1781.9, "LDA": 1778.8, "PBE0": 1783.0, "ωB97M-V": 1783.8, "Hartree–Fock": 1788.0, "MP2": 1784.1, "CCSD(T)": 1785.3, "ZBL": 1675.6, "Kr–C": 1830.1, "Molière": 1746.1}, {"distance_Å": 0.15, "r²SCAN": 1329.2, "LDA": 1325.8, "PBE0": 1330.2, "ωB97M-V": 1331.1, "Hartree–Fock": 1335.1, "MP2": 1331.3, "CCSD(T)": 1332.5, "ZBL": 1244.9, "Kr–C": 1372.6, "Molière": 1311.8}, {"distance_Å": 0.2, "r²SCAN": 794.4, "LDA": 791.1, "PBE0": 795.1, "ωB97M-V": 795.7, "Hartree–Fock": 799.3, "MP2": 795.9, "CCSD(T)": 797.0, "ZBL": 753.1, "Kr–C": 847.0, "Molière": 811.4}, {"distance_Å": 0.25, "r²SCAN": 504.7, "LDA": 501.6, "PBE0": 505.2, "ωB97M-V": 505.7, "Hartree–Fock": 508.7, "MP2": 505.6, "CCSD(T)": 506.6, "ZBL": 492.9, "Kr–C": 567.0, "Molière": 544.5}, {"distance_Å": 0.3, "r²SCAN": 335.9, "LDA": 333.0, "PBE0": 336.2, "ωB97M-V": 336.7, "Hartree–Fock": 339.4, "MP2": 336.5, "CCSD(T)": 337.4, "ZBL": 339.6, "Kr–C": 400.4, "Molière": 386.4}, {"distance_Å": 0.35, "r²SCAN": 233.0, "LDA": 230.2, "PBE0": 233.2, "ωB97M-V": 233.6, "Hartree–Fock": 236.2, "MP2": 233.5, "CCSD(T)": 234.3, "ZBL": 242.9, "Kr–C": 293.6, "Molière": 285.8}, {"distance_Å": 0.4, "r²SCAN": 167.8, "LDA": 165.1, "PBE0": 167.9, "ωB97M-V": 168.3, "Hartree–Fock": 170.8, "MP2": 168.2, "CCSD(T)": 169.0, "ZBL": 178.7, "Kr–C": 221.4, "Molière": 218.2}, {"distance_Å": 0.45, "r²SCAN": 125.0, "LDA": 122.4, "PBE0": 125.0, "ωB97M-V": 125.4, "Hartree–Fock": 127.8, "MP2": 125.3, "CCSD(T)": 126.1, "ZBL": 134.6, "Kr–C": 170.7, "Molière": 170.9}, {"distance_Å": 0.5, "r²SCAN": 95.68, "LDA": 93.28, "PBE0": 95.7, "ωB97M-V": 96.02, "Hartree–Fock": 98.32, "MP2": 95.99, "CCSD(T)": 96.71, "ZBL": 103.2, "Kr–C": 133.9, "Molière": 136.5}, {"distance_Å": 0.6, "r²SCAN": 58.83, "LDA": 57.01, "PBE0": 58.84, "ωB97M-V": 59.06, "Hartree–Fock": 61.21, "MP2": 59.06, "CCSD(T)": 59.68, "ZBL": 63.64, "Kr–C": 85.75, "Molière": 91.29}, {"distance_Å": 0.7, "r²SCAN": 35.84, "LDA": 34.39, "PBE0": 35.87, "ωB97M-V": 36.02, "Hartree–Fock": 38.15, "MP2": 36.02, "CCSD(T)": 36.54, "ZBL": 41.16, "Kr–C": 57.26, "Molière": 63.81}, {"distance_Å": 0.8, "r²SCAN": 19.96, "LDA": 18.53, "PBE0": 19.96, "ωB97M-V": 20.13, "Hartree–Fock": 22.57, "MP2": 20.23, "CCSD(T)": 20.69, "ZBL": 27.63, "Kr–C": 39.49, "Molière": 45.99}, {"distance_Å": 0.9, "r²SCAN": 9.522, "LDA": 8.115, "PBE0": 9.481, "ωB97M-V": 9.64, "Hartree–Fock": 11.48, "MP2": 9.66, "CCSD(T)": 10.16, "ZBL": 19.09, "Kr–C": 27.95, "Molière": 33.87}, {"distance_Å": 1.0, "r²SCAN": 2.905, "LDA": 1.938, "PBE0": 3.044, "ωB97M-V": 3.452, "Hartree–Fock": 4.337, "MP2": 3.287, "CCSD(T)": 3.849, "ZBL": 13.49, "Kr–C": 20.21, "Molière": 25.35}, {"distance_Å": 1.1, "r²SCAN": -1.094, "LDA": -1.757, "PBE0": -0.928, "ωB97M-V": -0.474, "Hartree–Fock": 0.358, "MP2": -0.681, "CCSD(T)": -0.155, "ZBL": 9.72, "Kr–C": 14.89, "Molière": 19.21}, {"distance_Å": 1.2, "r²SCAN": -3.117, "LDA": -3.746, "PBE0": -2.928, "ωB97M-V": -2.461, "Hartree–Fock": -1.607, "MP2": -2.68, "CCSD(T)": -2.201, "ZBL": 7.112, "Kr–C": 11.13, "Molière": 14.69}], "closest_approach": {"about": "The turning point of a head-on collision with that energy in the centre-of-mass frame, by interpolating each method's energies.", "values": [{"energy_eV": 1, "distance_Å": {"r²SCAN": 1.04, "LDA": 1.021, "PBE0": 1.044, "ωB97M-V": 1.055, "Hartree–Fock": 1.079, "MP2": 1.05, "CCSD(T)": 1.064, "ZBL": 1.932, "Kr–C": 2.196, "Molière": 2.328}, "formulas'_errors_in_%_of_r²SCAN's_distance": {"ZBL": 85.7, "Kr–C": 111.1, "Molière": 123.8}, "of_the_methods_but_Hartree–Fock": {"spread_in_%_of_r²SCAN's_distance": 4.2, "against_ZBL": "all stop the atoms closer together"}}, {"energy_eV": 3, "distance_Å": {"r²SCAN": 0.998, "LDA": 0.979, "PBE0": 1.001, "ωB97M-V": 1.009, "Hartree–Fock": 1.027, "MP2": 1.006, "CCSD(T)": 1.017, "ZBL": 1.5, "Kr–C": 1.709, "Molière": 1.845}, "formulas'_errors_in_%_of_r²SCAN's_distance": {"ZBL": 50.3, "Kr–C": 71.2, "Molière": 84.8}, "of_the_methods_but_Hartree–Fock": {"spread_in_%_of_r²SCAN's_distance": 3.9, "against_ZBL": "all stop the atoms closer together"}}, {"energy_eV": 10, "distance_Å": {"r²SCAN": 0.894, "LDA": 0.878, "PBE0": 0.894, "ωB97M-V": 0.896, "Hartree–Fock": 0.917, "MP2": 0.896, "CCSD(T)": 0.902, "ZBL": 1.091, "Kr–C": 1.238, "Molière": 1.349}, "formulas'_errors_in_%_of_r²SCAN's_distance": {"ZBL": 22.0, "Kr–C": 38.5, "Molière": 50.8}, "of_the_methods_but_Hartree–Fock": {"spread_in_%_of_r²SCAN's_distance": 2.7, "against_ZBL": "all stop the atoms closer together"}}, {"energy_eV": 30, "distance_Å": {"r²SCAN": 0.732, "LDA": 0.724, "PBE0": 0.733, "ωB97M-V": 0.733, "Hartree–Fock": 0.748, "MP2": 0.734, "CCSD(T)": 0.737, "ZBL": 0.779, "Kr–C": 0.879, "Molière": 0.941}, "formulas'_errors_in_%_of_r²SCAN's_distance": {"ZBL": 6.3, "Kr–C": 20.0, "Molière": 28.5}, "of_the_methods_but_Hartree–Fock": {"spread_in_%_of_r²SCAN's_distance": 1.7, "against_ZBL": "all stop the atoms closer together"}}, {"energy_eV": 100, "distance_Å": {"r²SCAN": 0.4915, "LDA": 0.4868, "PBE0": 0.4915, "ωB97M-V": 0.4922, "Hartree–Fock": 0.4967, "MP2": 0.4921, "CCSD(T)": 0.4935, "ZBL": 0.506, "Kr–C": 0.564, "Molière": 0.576}, "formulas'_errors_in_%_of_r²SCAN's_distance": {"ZBL": 3.0, "Kr–C": 14.8, "Molière": 17.2}, "of_the_methods_but_Hartree–Fock": {"spread_in_%_of_r²SCAN's_distance": 1.4, "against_ZBL": "all stop the atoms closer together"}}, {"energy_eV": 300, "distance_Å": {"r²SCAN": 0.3149, "LDA": 0.3136, "PBE0": 0.315, "ωB97M-V": 0.3152, "Hartree–Fock": 0.3164, "MP2": 0.3152, "CCSD(T)": 0.3156, "ZBL": 0.3179, "Kr–C": 0.3464, "Molière": 0.3416}, "formulas'_errors_in_%_of_r²SCAN's_distance": {"ZBL": 1.0, "Kr–C": 10.0, "Molière": 8.5}, "of_the_methods_but_Hartree–Fock": {"spread_in_%_of_r²SCAN's_distance": 0.6, "against_ZBL": "all stop the atoms closer together"}}, {"energy_eV": 1000, "distance_Å": {"r²SCAN": 0.1766, "LDA": 0.1763, "PBE0": 0.1767, "ωB97M-V": 0.1768, "Hartree–Fock": 0.1772, "MP2": 0.1768, "CCSD(T)": 0.1769, "ZBL": 0.1706, "Kr–C": 0.1816, "Molière": 0.177}, "formulas'_errors_in_%_of_r²SCAN's_distance": {"ZBL": -3.4, "Kr–C": 2.8, "Molière": 0.2}, "of_the_methods_but_Hartree–Fock": {"spread_in_%_of_r²SCAN's_distance": 0.3, "against_ZBL": "all stop the atoms farther apart"}}, {"energy_eV": 3000, "distance_Å": {"r²SCAN": 0.0878, "LDA": 0.0877, "PBE0": 0.0878, "ωB97M-V": 0.0878, "Hartree–Fock": 0.0879, "MP2": 0.0878, "CCSD(T)": 0.0878, "ZBL": 0.0851, "Kr–C": 0.0895, "Molière": 0.0864}, "formulas'_errors_in_%_of_r²SCAN's_distance": {"ZBL": -3.1, "Kr–C": 2.0, "Molière": -1.5}, "of_the_methods_but_Hartree–Fock": {"spread_in_%_of_r²SCAN's_distance": 0.1, "against_ZBL": "all stop the atoms farther apart"}}]}, "momentum_transfer_cross_section": {"about": "The classical scattering integral of 1 − cos θ over the impact area, at that energy in the centre-of-mass frame, by our own quadrature. A calculated curve counts only where it's positive, so the pair's attraction is left out. The nuclear stopping is the energy that the moving atom loses to one at rest, integrated over the impact area, and so is that area times half its loss in a head-on collision. It's for the elements' mean masses, and leaves out electronic stopping.", "values": [{"energy_eV": 100, "area_Å²": {"r²SCAN": 1.05, "LDA": 1.03, "PBE0": 1.05, "ωB97M-V": 1.05, "Hartree–Fock": 1.08, "MP2": 1.05, "CCSD(T)": 1.06, "ZBL": 1.09, "Kr–C": 1.37, "Molière": 1.5}, "formulas'_errors_in_%_of_r²SCAN's_area": {"ZBL": 3.9, "Kr–C": 30.8, "Molière": 43.2}, "nuclear_stopping": {"B on C": {"energy_in_the_laboratory_eV": 190, "eV_Å²": {"r²SCAN": 99.3, "ZBL": 103.0}}, "C on B": {"energy_in_the_laboratory_eV": 211, "eV_Å²": {"r²SCAN": 110.0, "ZBL": 115.0}}}}, {"energy_eV": 300, "area_Å²": {"r²SCAN": 0.449, "LDA": 0.443, "PBE0": 0.449, "ωB97M-V": 0.45, "Hartree–Fock": 0.455, "MP2": 0.449, "CCSD(T)": 0.451, "ZBL": 0.462, "Kr–C": 0.562, "Molière": 0.567}, "formulas'_errors_in_%_of_r²SCAN's_area": {"ZBL": 2.9, "Kr–C": 25.3, "Molière": 26.4}, "nuclear_stopping": {"B on C": {"energy_in_the_laboratory_eV": 570, "eV_Å²": {"r²SCAN": 128.0, "ZBL": 131.0}}, "C on B": {"energy_in_the_laboratory_eV": 633, "eV_Å²": {"r²SCAN": 142.0, "ZBL": 146.0}}}}, {"energy_eV": 1000, "area_Å²": {"r²SCAN": 0.155, "LDA": 0.155, "PBE0": 0.156, "ωB97M-V": 0.156, "Hartree–Fock": 0.157, "MP2": 0.156, "CCSD(T)": 0.156, "ZBL": 0.15, "Kr–C": 0.175, "Molière": 0.168}, "formulas'_errors_in_%_of_r²SCAN's_area": {"ZBL": -3.3, "Kr–C": 12.3, "Molière": 8.2}, "nuclear_stopping": {"B on C": {"energy_in_the_laboratory_eV": 1900, "eV_Å²": {"r²SCAN": 147.0, "ZBL": 142.0}}, "C on B": {"energy_in_the_laboratory_eV": 2111, "eV_Å²": {"r²SCAN": 164.0, "ZBL": 158.0}}}}, {"energy_eV": 3000, "area_Å²": {"r²SCAN": 0.0468, "LDA": 0.0467, "PBE0": 0.0469, "ωB97M-V": 0.0469, "Hartree–Fock": 0.0471, "MP2": 0.0469, "CCSD(T)": 0.047, "ZBL": 0.0438, "Kr–C": 0.0494, "Molière": 0.0467}, "formulas'_errors_in_%_of_r²SCAN's_area": {"ZBL": -6.5, "Kr–C": 5.4, "Molière": -0.4}, "nuclear_stopping": {"B on C": {"energy_in_the_laboratory_eV": 5700, "eV_Å²": {"r²SCAN": 133.0, "ZBL": 124.0}}, "C on B": {"energy_in_the_laboratory_eV": 6333, "eV_Å²": {"r²SCAN": 148.0, "ZBL": 138.0}}}}]}, "electronic_states": {"about": "In r²SCAN. The screening is the energy as a share of the bare nuclei's repulsion. The spin is the excess of electrons with one spin over those with the other, or 2S. Where S² is well over S(S + 1), the determinant mixes several spin states, and its spin needn't be the true ground state's. Other methods' spins are given where their lowest configuration's differs. A dipole is positive if the second atom's end is. The next configuration's energy is over the lowest's, and is given only where one that was run lies within 1 eV. It has to differ in its numbers of σ, π, δ or φ electrons, or of doubly filled orbitals.", "values": [{"distance_Å": 0.05, "screening": 0.737, "electrons": "7 σ, 4 π", "spin": 1, "S²": 0.75, "highest_filled_level_eV": -2.9, "dipole_D": 0.1, "starts_tried": 5}, {"distance_Å": 0.07, "screening": 0.664, "electrons": "7 σ, 4 π", "spin": 1, "S²": 0.75, "highest_filled_level_eV": -2.8, "dipole_D": 0.26, "starts_tried": 6}, {"distance_Å": 0.1, "screening": 0.576, "electrons": "7 σ, 4 π", "spin": 1, "S²": 0.75, "highest_filled_level_eV": -2.68, "dipole_D": 0.89, "starts_tried": 6}, {"distance_Å": 0.125, "screening": 0.516, "electrons": "7 σ, 4 π", "spin": 1, "S²": 0.75, "highest_filled_level_eV": -2.54, "dipole_D": 2.56, "starts_tried": 6}, {"distance_Å": 0.15, "screening": 0.462, "electrons": "7 σ, 4 π", "spin": 1, "S²": 0.75, "highest_filled_level_eV": -2.12, "dipole_D": 5.8, "starts_tried": 6}, {"distance_Å": 0.2, "screening": 0.368, "electrons": "7 σ, 4 π", "spin": 1, "S²": 0.75, "highest_filled_level_eV": -2.53, "dipole_D": 1.72, "starts_tried": 6}, {"distance_Å": 0.25, "screening": 0.292, "electrons": "7 σ, 4 π", "spin": 1, "S²": 0.75, "highest_filled_level_eV": -3.0, "dipole_D": 1.26, "starts_tried": 6}, {"distance_Å": 0.3, "screening": 0.233, "electrons": "7 σ, 4 π", "spin": 1, "S²": 0.75, "highest_filled_level_eV": -3.52, "dipole_D": 0.97, "starts_tried": 6}, {"distance_Å": 0.35, "screening": 0.189, "electrons": "7 σ, 4 π", "spin": 1, "S²": 0.75, "highest_filled_level_eV": -4.06, "dipole_D": 0.76, "starts_tried": 5}, {"distance_Å": 0.4, "screening": 0.155, "electrons": "7 σ, 4 π", "spin": 1, "S²": 0.75, "highest_filled_level_eV": -4.59, "dipole_D": 0.6, "starts_tried": 5}, {"distance_Å": 0.45, "screening": 0.13, "electrons": "7 σ, 4 π", "spin": 1, "S²": 0.75, "highest_filled_level_eV": -5.09, "dipole_D": 0.48, "starts_tried": 5}, {"distance_Å": 0.5, "screening": 0.111, "electrons": "7 σ, 4 π", "spin": 1, "S²": 0.76, "highest_filled_level_eV": -5.54, "dipole_D": 0.41, "starts_tried": 5}, {"distance_Å": 0.6, "screening": 0.0817, "electrons": "7 σ, 4 π", "spin": 1, "S²": 0.76, "highest_filled_level_eV": -6.2, "dipole_D": 0.45, "starts_tried": 5}, {"distance_Å": 0.7, "screening": 0.0581, "electrons": "7 σ, 4 π", "spin": 1, "S²": 0.77, "highest_filled_level_eV": -6.65, "dipole_D": 0.22, "starts_tried": 5}, {"distance_Å": 0.8, "screening": 0.037, "electrons": "7 σ, 4 π", "spin": 1, "S²": 0.77, "highest_filled_level_eV": -7.15, "dipole_D": -1.01, "starts_tried": 7}, {"distance_Å": 0.9, "screening": 0.0198, "electrons": "7 σ, 4 π", "spin": 1, "S²": 0.76, "highest_filled_level_eV": -7.49, "dipole_D": -2.25, "spin_in_other_methods": {"Hartree–Fock": 3}, "next_configuration_eV": 0.49, "starts_tried": 8}, {"distance_Å": 1.0, "screening": 0.00672, "electrons": "8 σ, 3 π", "spin": 3, "S²": 3.76, "highest_filled_level_eV": -7.15, "dipole_D": 0.18, "spin_in_other_methods": {"LDA": 1, "ωB97M-V": 1}, "next_configuration_eV": 0.4, "starts_tried": 10}, {"distance_Å": 1.1, "screening": -0.00278, "electrons": "8 σ, 3 π", "spin": 3, "S²": 3.76, "highest_filled_level_eV": -6.94, "dipole_D": 0.04, "starts_tried": 11}, {"distance_Å": 1.2, "screening": -0.00866, "electrons": "8 σ, 3 π", "spin": 3, "S²": 3.76, "highest_filled_level_eV": -6.51, "dipole_D": -0.13, "next_configuration_eV": 0.49, "starts_tried": 13}]}, "convergence_with_the_basis": [{"distance_Å": 0.1, "r²SCAN_eV": {"double_zeta": 2491.8, "triple_zeta": 2489.9, "quadruple_zeta": 2489.8}, "triple_over_quadruple_in_%": 0.0}, {"distance_Å": 0.3, "r²SCAN_eV": {"double_zeta": 337.5, "triple_zeta": 335.9, "quadruple_zeta": 335.9}, "triple_over_quadruple_in_%": 0.0}, {"distance_Å": 0.7, "r²SCAN_eV": {"double_zeta": 36.77, "triple_zeta": 35.84, "quadruple_zeta": 35.79}, "triple_over_quadruple_in_%": 0.1}, {"distance_Å": 1.0, "r²SCAN_eV": {"double_zeta": 3.192, "triple_zeta": 2.905, "quadruple_zeta": 2.879}, "triple_over_quadruple_in_%": 0.9}], "against_VASP": {"about": "How close VASP's PAW files can come. These are other runs than those above: r²SCAN without spin and with Fermi smearing of 0.3 eV, for the pair and its atoms, so that both codes treat spin and occupations alike. The values are free energies. VASP had its PBE-made files, a cubic box of 11 Å and the stated cutoff. Its error is against PySCF with all electrons, and includes those of its frozen cores, its overlapping spheres, its cutoff and its box, and that of PySCF's basis. The box's reached 3.5% in tests with Cs, at 3 eV. VASP's error is given as a percentage only where the all-electron repulsion is over 3 eV. A null is a run that didn't converge or finish, as VASP's may not where its spheres overlap far.", "values": [{"distance_Å": 0.35, "all_electrons_eV": 232.2, "VASP_eV": {"B and C at 400 eV": 222.5, "B_h_GW and C_h_GW at 900 eV": 174.4}, "error_in_%": {"B and C at 400 eV": -4.2, "B_h_GW and C_h_GW at 900 eV": -24.9}}, {"distance_Å": 0.4, "all_electrons_eV": 167.0, "VASP_eV": {"B and C at 400 eV": 169.6, "B_h_GW and C_h_GW at 900 eV": 132.7}, "error_in_%": {"B and C at 400 eV": 1.5, "B_h_GW and C_h_GW at 900 eV": -20.6}}, {"distance_Å": 0.45, "all_electrons_eV": 124.2, "VASP_eV": {"B and C at 400 eV": 130.7, "B_h_GW and C_h_GW at 900 eV": 105.2}, "error_in_%": {"B and C at 400 eV": 5.2, "B_h_GW and C_h_GW at 900 eV": -15.3}}, {"distance_Å": 0.5, "all_electrons_eV": 94.96, "VASP_eV": {"B and C at 400 eV": 101.5, "B_h_GW and C_h_GW at 900 eV": 85.95}, "error_in_%": {"B and C at 400 eV": 6.9, "B_h_GW and C_h_GW at 900 eV": -9.5}}, {"distance_Å": 0.6, "all_electrons_eV": 58.16, "VASP_eV": {"B and C at 400 eV": 61.59, "B_h_GW and C_h_GW at 900 eV": 57.42}, "error_in_%": {"B and C at 400 eV": 5.9, "B_h_GW and C_h_GW at 900 eV": -1.3}}, {"distance_Å": 0.7, "all_electrons_eV": 35.18, "VASP_eV": {"B and C at 400 eV": 36.42, "B_h_GW and C_h_GW at 900 eV": 35.4}, "error_in_%": {"B and C at 400 eV": 3.5, "B_h_GW and C_h_GW at 900 eV": 0.6}}, {"distance_Å": 0.8, "all_electrons_eV": 19.29, "VASP_eV": {"B and C at 400 eV": 19.84, "B_h_GW and C_h_GW at 900 eV": 19.32}, "error_in_%": {"B and C at 400 eV": 2.9, "B_h_GW and C_h_GW at 900 eV": 0.1}}, {"distance_Å": 0.9, "all_electrons_eV": 8.918, "VASP_eV": {"B and C at 400 eV": 9.185, "B_h_GW and C_h_GW at 900 eV": 8.868}, "error_in_%": {"B and C at 400 eV": 3.0, "B_h_GW and C_h_GW at 900 eV": -0.6}}, {"distance_Å": 1.0, "all_electrons_eV": 2.641, "VASP_eV": {"B and C at 400 eV": 2.743, "B_h_GW and C_h_GW at 900 eV": 2.591}}, {"distance_Å": 1.1, "all_electrons_eV": -1.143, "VASP_eV": {"B and C at 400 eV": -1.108, "B_h_GW and C_h_GW at 900 eV": -1.178}}, {"distance_Å": 1.2, "all_electrons_eV": -3.374, "VASP_eV": {"B and C at 400 eV": -3.357, "B_h_GW and C_h_GW at 900 eV": -3.399}}, {"distance_Å": 1.3, "all_electrons_eV": -4.539, "VASP_eV": {"B and C at 400 eV": -4.529, "B_h_GW and C_h_GW at 900 eV": -4.555}}, {"distance_Å": 1.4, "all_electrons_eV": -4.999, "VASP_eV": {"B and C at 400 eV": -4.994, "B_h_GW and C_h_GW at 900 eV": -5.01}}, {"distance_Å": 1.5, "all_electrons_eV": -5.034, "VASP_eV": {"B and C at 400 eV": -5.034, "B_h_GW and C_h_GW at 900 eV": -5.041}}]}, "notes_on_the_results": {"doubts": ["At 0.8 Å a coupled-cluster amplitude is over 0.25, so one determinant describes the pair poorly, and MP2 and CCSD(T) are less sure there."]}, "run_times": ["a free atom's levels in PySCF, in r²SCAN and then Hartree–Fock, to choose its frozen core, 2 runs (1 atoms): 2 s each on 16 vCPUs (AMD EPYC).", "all-electron runs of a free atom in PySCF: a search of its configurations in r²SCAN, and then LDA, PBE0, ωB97M-V, Hartree–Fock, MP2 and CCSD(T), 2 runs (1 atoms): 6 s each on 16 vCPUs (AMD EPYC).", "all-electron runs of the pair at each distance in PySCF: a search of its configurations in r²SCAN, and then LDA, PBE0, ωB97M-V, Hartree–Fock, MP2 and CCSD(T) (2 atoms): 191 s on 16 vCPUs (AMD EPYC).", "a search of the pair's configurations, in all-electron Hartree–Fock in PySCF (2 atoms): 23 s on 16 vCPUs (Intel Xeon).", "all-electron r²SCAN single points without spin in PySCF, of the pair and its atoms (2 atoms): 25 s on 16 vCPUs (Intel Xeon)."]}